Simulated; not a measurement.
{"formula": "NiAlTeO6", "space_group": "P4_2nm", "property": "magnetic ordering temperature, exchange couplings and magnons", "method": {"name": "r²SCAN linear response, with a classical Monte Carlo", "program": "The DFT code and UppASD 6.0.2", "known_error": "On insulators it came within a fifth of the measured ordering temperature for 10 of 16 in our first test, but within a quarter for only 3 of 11 in a second, where it gave 0.5 to 5 times the measured one."}, "notes": ["These values belong to the calculated collinear order, which may well not be the real one, and another order would have others.", "The spins are turned slightly, with all the electrons free to relax, and the energy is mapped on E = −Σ J e·e over pairs of unit vectors, so a positive J favours parallel spins.", "The response is on a k-mesh of 72 points, with 372 empty bands and a smearing of 0.05 eV.", "The response leaves out the U with which the crystal was relaxed.", "The model leaves out anisotropy, which can hold a collinear order against a small gain.", "The Curie–Weiss temperature is much rougher than an ordering temperature, and can have the wrong sign where couplings compete.", "A coupling's neighbours are the number of such pairs that an atom of its first site has, on average.", "With the same couplings, quantum spins S would have mean-field and Curie–Weiss temperatures (S + 1)/S times as large as these classical ones.", "For Cr, Mn, Fe and Ni, r²SCAN's couplings are about 1.1 to 1.7 times too strong (judging by Alaei et al., arXiv:2504.15764). Classical spins order too low, which partly hides that in the temperature.", "The values leave out spin–orbit coupling.", "The remaining notes are on the crystal's structure and ground state.", "In our tests on oxides, the gap in r²SCAN with a U missed measured ones by 0.5 eV on average, and was about as often too wide as too narrow.", "r²SCAN+U can choose the wrong magnetic order, or give one to a crystal that really has none."], "caution": "Some of these results are doubtful; see the notes after them.", "structure": {"cell": {"a": 4.54, "c": 8.668}, "sites": [["Ni", "2a", 0, 0, 0], ["Al", "2a", 0, 0, 0.3308], ["Te", "2a", 0, 0, 0.6631], ["O", "4c", 0.1888, 0.1888, 0.4963], ["O", "4c", 0.1926, 0.1926, 0.1693], ["O", "4c", 0.194, 0.194, 0.8323]], "relaxed_in": "r²SCAN+U (U = 2.4 eV on Ni)", "starting_structure": "a calculated one from the Alexandria database"}, "values": {"neel_temperature_K": null, "mean_field_temperature_K": 97, "curie_weiss_temperature_K": -107, "model_keeps_the_order": false, "magnon_bandwidth_meV": null, "mean_spins_with_what_they_induce_μB": {"Ni": 0.95}, "chief_couplings": [{"pair": "Ni–Ni", "distance_Å": 4.54, "neighbours": 4, "spins": "half opposed", "J_meV": 0.0}, {"pair": "Ni–Ni", "distance_Å": 5.39, "neighbours": 4, "spins": "half opposed", "J_meV": -0.39}, {"pair": "Ni–Ni", "distance_Å": 5.39, "neighbours": 4, "spins": "half opposed", "J_meV": -0.27}, {"pair": "Ni–Ni", "distance_Å": 6.42, "neighbours": 2, "spins": "opposed", "J_meV": -12.4}, {"pair": "Ni–Ni", "distance_Å": 6.42, "neighbours": 2, "spins": "opposed", "J_meV": -0.1}, {"pair": "Ni–Ni", "distance_Å": 8.39, "neighbours": 16, "spins": "half opposed", "J_meV": {"from": -0.03, "to": 0.0}}]}, "ground_state": {"method": "r²SCAN+U", "program": "dft", "energy_above_hull_meV_per_atom": 57, "magnetic_order": "antiferromagnetic"}, "notes_on_the_results": {"notes": ["In this calculation it is an insulator. That is judged on a k-mesh, between whose points so narrow a gap may close.", "All of one atom's couplings add up to: Ni +25.1 meV. In such a sum each counts as positive where it favours this order. The model fades them out between 7 and 14 Å, and each sum is of the faded ones, though the chief couplings are given whole. In the model, parallel spins lie 26 meV per spin above this order, with the structure held.", "Cooled in UppASD, the model ends in a spiral or canted state, 0.03 meV per spin below this order. That gain is 0.2% of the cooled state's energy. In that state the Ni–Ni pairs at 5.39 Å that are opposed in this order have a mean cosine of +0.11, and the Ni–Ni pairs at 5.39 Å that are parallel in this order have a mean cosine of −0.11.", "In a classical Monte Carlo (UppASD) the cooled state orders at 11 K, against 97 K in mean field. Since that state isn't the collinear order that was calculated, only the mean-field figure, which is nearly the same for both, is given as a value. Its couplings of over a twentieth of the strongest join the spins only into chains. The Monte Carlo's figure then rests on what little holds the order together, and on the shape of the sample that was simulated, so it isn't given as a value. Whether and where the real crystal orders would also depend on quantum fluctuations and on the anisotropy, which is left out.", "The remaining notes are on the crystal's structure and ground state.", "Against the structure on which the magnetic orders were first compared, the lowest one's relaxation strains the crystal by up to 1.7%."]}, "run_times": {"this_property": ["r²SCAN single point (36 atoms, 54 k-points, spin-polarised, light settings): 77 s on 16 vCPUs (AMD EPYC).", "r²SCAN single point with exchange couplings (36 atoms, 72 k-points, spin-polarised): 25 min on 16 vCPUs (AMD EPYC).", "UppASD, classical Heisenberg Monte Carlo temperature scan with the model's ground state and spin waves (4 spins and 284 couplings per cell, supercells of some thousands of spins): 62 s on 16 vCPUs (Intel Xeon).", "Together these used 7.4 vCPU-hours."]}}